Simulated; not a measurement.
{"property": "binding of a point defect to a dislocation", "host": "C", "host_structure": "diamond-cubic", "dislocation": "perfect 60° dislocation", "burgers_vector": "1/2⟨110⟩, 2.52 Å long", "line": "⟨110⟩", "glide_plane": "{111}", "form": "glide set, with a 5/7 ring and its core atoms paired along the line (rings as seen along the line)", "defect": "C vacancy", "series": ["Substitutes for C, and its vacancy, at the perfect 60° dislocation (glide set) in diamond, by defect", "C vacancy at the dislocations of diamond, by dislocation", "A vacancy at the perfect 60° dislocation (glide set) in diamond-cubic elements, by host"], "definition": "The defect's energy in the perfect crystal less that at its best place found at the core, each over the same cell without it, so that a positive value means attraction. The defect is defined by the atoms added and removed, and may take any shape. The main value has the Fermi level at the middle of each method's own gap, and on each side the charge that HSE06 makes stable there, among those found. The cores' own bands keep their filling.", "cell": "A periodic cell of 576 atoms, 10.1 Å long along the line, has two straight dislocations of opposite sign. Each lies 12 Å from the nearest other, and the cell was strained to cancel its mean stress, except along the line. They were begun undissociated, and the cell is too small for widely split partials. One dislocation takes the defect.", "method": "Plane-wave PAW DFT in our DFT code, at 0 K, with no vibrations or spin–orbit coupling. Every run has a cutoff of 330 eV (the middle of its fade, and below the program's default for many elements) and Gaussian smearing of 0.01 eV. r²SCAN relaxed the structures, at its own lattice. The values in HSE06 and a dielectric-dependent r²SCAN hybrid (17.3% exact exchange, which is 1/ε∞ in r²SCAN) are single points on those. Each supercell's energy follows our DFT code's search for lower electronic states, magnetic ones included. The reference is a perfect supercell of 576 atoms with the same length along the line. Forces are under 0.02 eV/Å, at the k-point (¼, ¼, ¼). Charged cells have Kumagai and Oba's correction, with r²SCAN's static permittivity (a mean of 5.8), and the two cells are aligned by the potential at the atoms farthest from the cores. A charge counts only where our own test finds its carriers bound to the defect, and not spread through the cell or along a core. A carrier that only a hybrid's own relaxation would trap is missed.", "search": "At the core the learned potential PET-MAD made 79 relaxations, from unlike sites and from random leaps. At each charge of the main search another learned potential relaxed 59 starts. DFT relaxed 16 structures: the lowest of those and some sites picked for their strain or bonding, and at other charges its own lowest. The perfect crystal was searched likewise, with 6 in DFT.", "known_errors": "This kind of calculation missed its small check against measurements. In Si, r²SCAN binds neutral O 44% and neutral B 90% more strongly than measured, and neutral Au 53% more weakly, though measurements average over sites. A weaker check of sites, mostly against images of nitride alloys, passed with 9 of 10: in eight cases in GaN, AlN and diamond (four from one experiment) r²SCAN puts the solute on the observed side of the core, as its size alone would, and in GaN it picks the dislocation that gathers more Al, but not the one that gathers more Mg. Binding energies in other hosts, and the charge levels, are unchecked. In 15 repeats, a cell with 1.8 times the atoms changed r²SCAN's binding by 0.025 eV (3%) on average, and by up to 0.08 eV (20%) for a charged dopant in GaAs. In 5, a longer line changed it by 0.016 eV (1%) on average. In 29 random cases, two searches from different seeds, one twice as wide and neither with exchanges of atoms, gave main values within 0.05 eV in 25. For a vacancy and an interstitial in SiC they differed by 0.6 and 0.7 eV (19 and 66%). In 6 cases the energy at some charge differed by over 0.1 eV, so the other charges and the levels are less sure. On 67 bindings in 14 semiconductors, r²SCAN in VASP differed by 0.024 eV (2%) on average, and at most by 0.18 eV (43%), for Cu in InP. That leaves out five in which VASP ended in another spin state, and those in which it gave no value. In 58 tests of r²SCAN, PBEsol and RPBE on small cells, these settings gave forces within 0.5% of those at 600 eV with the default cores.", "charge": {"at_the_core": 0, "in_the_perfect_crystal": -1}, "binding_energy_eV": {"r²SCAN": 4.29, "HSE06": 4.68, "dielectric-dependent r²SCAN hybrid": 4.28}, "agreement": "All find attraction. They span 0.40 eV, or 9% of their mean size.", "by_charge": {"+2": {"r²SCAN at the core": "2 C at 1.34–1.39 Å from the defect's middle, 0.0 μB, but not stable while the clean core is neutral, so the core itself may hold these carriers", "r²SCAN in the perfect crystal": "4 C at 1.69 Å from the defect's middle, 0.0 μB, and metastable, as freeing carriers to a band gains 0.10 eV"}, "+1": {"r²SCAN at the core": "3 C at 1.46–1.63 Å from the defect's middle, 1.0 μB, but not stable while the clean core is neutral, so the core itself may hold these carriers", "r²SCAN in the perfect crystal": "4 C at 1.67–1.68 Å from the defect's middle, 1.0 μB"}, "0": {"r²SCAN at the core": "4 C at 1.40–1.66 Å from the defect's middle, 0.0 μB", "r²SCAN in the perfect crystal": "4 C at 1.66 Å from the defect's middle, 0.0 μB", "binding_eV": {"r²SCAN": 4.67, "HSE06": 5.05}}, "−1": {"r²SCAN at the core": "3 C at 1.44–1.58 Å from the defect's middle, 1.0 μB", "r²SCAN in the perfect crystal": "4 C at 1.64 Å from the defect's middle, 3.0 μB", "binding_eV": {"r²SCAN": 3.61, "HSE06": 3.65}}, "−2": {"r²SCAN at the core": "3 C at 1.48–1.68 Å from the defect's middle, 0.0 μB, but not stable while the clean core is neutral, so the core itself may hold these carriers", "r²SCAN in the perfect crystal": "4 C at 1.63–1.64 Å from the defect's middle, 2.0 μB"}, "−3": {"r²SCAN at the core": "not calculated", "r²SCAN in the perfect crystal": "4 C at 1.63–1.66 Å from the defect's middle, 1.0 μB, and metastable, as freeing carriers to a band gains 0.56 eV"}}, "charge_levels": {"about": "Transitions between the charges that count, in eV above the perfect crystal's valence edge, so with no shallow, hydrogen-like ones. HSE06 has only the charges that r²SCAN makes stable in or near its gap, at the core or in the crystal. The core's are given only within the window in which the clean core stays neutral, as judged by the clean array's bands and by opening a bond to trap two carriers. Here it's narrowed by a deeper trap, which separate runs found by relaxing a guest's charged form without the guest.", "r²SCAN": {"crystal's_gap": 4.38, "in_the_perfect_crystal": {"+1/0": 0.39, "0/−1": 1.81, "−1/−2": 4.19}, "window": [0.06, 3.38], "at_the_core": {"0/−1": 2.88}, "binding_eV_with_the_Fermi_level_at_the_window's_ends": [4.35, 3.61]}, "HSE06": {"crystal's_gap": 5.29, "in_the_perfect_crystal": {"+2/+1": 0.24, "+1/0": 0.75, "0/−1": 2.27, "−1/−2": 4.81}, "window": [0.05, 4.2], "at_the_core": {"0/−1": 3.67}, "binding_eV_with_the_Fermi_level_at_the_window's_ends": [4.16, 3.65]}}, "by_place": {"about": "r²SCAN's binding at each unlike place that it relaxed, with the charge 0 there and in the perfect crystal.", "columns": ["x from the core's middle (Å)", "y", "the clean site's volume (% over the crystal's)", "nearest atoms", "binding (eV)"], "rows": [[-0.7, 2.5, -0.3, "4 C at 1.40–1.66 Å from the defect's middle", 4.67], [-0.4, 1.1, 7.3, "3 C at 1.40–1.61 Å from the defect's middle", 4.54], [-0.5, 1.2, 5.1, "2 C at 1.31–1.35 Å from the defect's middle", 3.92], [-0.5, -1.7, 22.0, "3 C at 1.55–1.86 Å from the defect's middle", 2.26], [-5.1, 7.0, -0.2, "4 C at 1.63–1.67 Å from the defect's middle", 0.14, "between the dislocations"]]}, "structures_in_r²SCAN": {"about": "Of the main states. Atoms are given in Å from the middle of the defect, with z along the line, and at the core y normal to {111}. The crystal's nearest neighbours are 1.54 Å apart.", "clean_core": {"period_ang": 5.03, "in_5.03_ang_of_line": {"rings_of_3_4_5_or_7_atoms": {"5": 5, "7": 6}, "atoms_without_their_four_usual_neighbours": {}}, "shortest_and_longest_bonds_ang": {"C–C": [1.45, 1.84]}, "least_and_greatest_bond_angle_deg": [93, 139]}, "at_the_core": {"ang_from_the_core's_middle": 2.6, "side": "the extra half-plane's (compressed)", "clean_site's_Voronoi_volume_percent_over_the_crystal's": -0.3, "clean_site's_neighbours": {"C": 4}, "electron's_potential_energy_at_the_clean_site_over_the_far_atoms'_eV": 0.48, "nearest_atoms": "4 C at 1.40–1.66 Å from the defect's middle", "ang_off_its_site": 0.0, "host_atoms_that_moved_over_0.3_bonds": 0, "moment_added_to_the_cell_muB": 0.0, "atoms": ["C 1.19 0.53 -0.51", "C -0.47 0.55 -1.31", "C -0.71 0.31 1.29", "C 0.16 -1.36 0.93", "C 1.84 0.00 0.78", "C -1.87 -0.12 -1.13", "C 1.61 -1.48 0.65", "C -0.73 1.87 1.10", "C -0.96 -2.14 0.35", "C 1.35 1.99 -0.34", "C -2.07 -0.18 1.35", "C -0.72 2.00 -1.39", "C -0.05 0.03 2.54", "C -1.69 -1.65 -1.03", "C 1.30 0.53 2.21", "C 1.97 -0.02 -1.72", "C 0.00 0.11 -2.65", "C 0.65 2.45 1.00", "C -2.74 0.35 0.06"]}, "in_the_perfect_crystal": {"nearest_atoms": "4 C at 1.64 Å from the defect's middle", "moment_added_to_the_cell_muB": 3.0, "charge_correction_eV": 0.2, "atoms": ["C -0.78 0.55 -1.34", "C -0.78 0.55 1.34", "C 0.00 -1.64 0.00", "C 1.55 0.55 0.00", "C -0.01 0.00 -2.50", "C -0.01 0.00 2.50", "C -1.44 -2.05 0.00", "C -2.17 0.00 -1.26", "C -0.73 2.04 -1.26", "C 1.45 2.04 0.00", "C 0.72 -2.05 -1.25", "C 2.17 0.00 -1.25", "C -0.73 2.04 1.26", "C -2.17 0.00 1.26", "C 2.17 0.00 1.25", "C 0.72 -2.05 1.25"]}}, "run_times": ["r²SCAN relaxation of the host alone in the dipole's cell, with a search for lower electronic states, in our DFT code (576 atoms): 324 s on 8 vCPUs (AMD EPYC).", "a search of a defect's sites and shapes, with the learned potential PET-MAD, 2 runs (576 atoms): 398 to 966 s each on 16 vCPUs (AMD EPYC).", "r²SCAN relaxation of the defect in the dipole's cell, with a search for lower electronic states, in our DFT code, 16 runs (575 atoms): 494 to 3,147 s each on 8 vCPUs (AMD EPYC).", "relaxations with a learned potential, and not DFT, 11 runs (575 atoms): 7 to 25 s each on one shared H100.", "HSE06 single point of the defect in the dipole's cell, with a search for lower electronic states, in our DFT code, 3 runs (575 atoms): 23 to 27 s each on one H100.", "HSE06 single point of the host alone in the dipole's cell, with a search for lower electronic states, in our DFT code (576 atoms): 25 s on one H200.", "HSE06 single point of the defect in the dipole's cell, with a search for lower electronic states, in our DFT code, 2 runs (575 atoms): 25 to 27 s each on one H200.", "r²SCAN relaxation of carriers that the clean core traps, in the dipole's cell, with a search for lower electronic states, in our DFT code, 2 runs (576 atoms): 323 to 1,879 s each on 8 vCPUs (AMD EPYC).", "dielectric-dependent r²SCAN hybrid single point of the defect in the dipole's cell, with a search for lower electronic states, in our DFT code (575 atoms): 32 s on one H100.", "dielectric-dependent r²SCAN hybrid single point of the host alone in the dipole's cell, with a search for lower electronic states, in our DFT code (576 atoms): 32 s on one H200.", "r²SCAN relaxation of the host alone in the perfect supercell, with a search for lower electronic states, in our DFT code (576 atoms): 261 s on 8 vCPUs (AMD EPYC).", "r²SCAN relaxation of the defect in the perfect supercell, with a search for lower electronic states, in our DFT code, 6 runs (575 atoms): 537 to 4,479 s each on 8 vCPUs (AMD EPYC).", "HSE06 single point of the defect in the perfect supercell, with a search for lower electronic states, in our DFT code, 4 runs (575 atoms): 24 to 37 s each on one H200.", "HSE06 single point of the host alone in the perfect supercell, with a search for lower electronic states, in our DFT code (576 atoms): 25 s on one H200.", "HSE06 single point of the defect in the perfect supercell, with a search for lower electronic states, in our DFT code, 2 runs (575 atoms): 26 to 32 s each on one H100.", "dielectric-dependent r²SCAN hybrid single point of the defect in the perfect supercell, with a search for lower electronic states, in our DFT code (575 atoms): 36 s on one H100.", "dielectric-dependent r²SCAN hybrid single point of the host alone in the perfect supercell, with a search for lower electronic states, in our DFT code (576 atoms): 42 s on one H200."]}